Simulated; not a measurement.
{"formula": "MgCrF6", "space_group": "R-3", "property": "band gap and magnetic moments under pressure", "method": {"name": "r²SCAN+U (U = 1 eV on Cr), from cells of slightly less and more volume with the shape and atoms relaxed, at 0 K", "program": "dft", "known_error": "In our tests of r²SCAN on nine mostly stiff crystals without moments, the gap's dE/d ln V was on average 1.0 eV from the measured one and its dE/dP 7 meV per GPa, though a soft crystal's error per GPa can be many times that, and those tests say nothing of a magnet's slopes."}, "notes": ["The remaining notes are on the crystal's structure and ground state.", "In our tests on five chlorides and bromides, the gap in r²SCAN with a U was up to 1.5 eV too narrow. We have tested no fluoride, whose gap may be several eV too narrow.", "r²SCAN+U can choose the wrong magnetic order, or give one to a crystal that really has none."], "caution": "Some of these results are doubtful; see the notes after them.", "values": {"gap_slope_with_pressure_meV_per_GPa": 0.8, "gap_slope_with_log_volume_eV": -0.02, "least_direct_gap_slope_with_log_volume_eV": 0.43, "log_moment_slope_with_log_volume": 0.0, "hydrostatic_bulk_modulus_GPa": 24.1}, "structure": {"cell": {"a": 5.019, "c": 13.201}, "sites": [["Mg", "3a", 0, 0, 0], ["Cr", "3b", 0, 0, 0.5], ["F", "18f", 0.0164, 0.3967, 0.2468]], "relaxed_in": "r²SCAN+U (U = 1 eV on Cr)", "starting_structure": "a measured one from the Crystallography Open Database"}, "ground_state": {"method": "r²SCAN+U", "program": "dft", "energy_above_hull_meV_per_atom": 0, "band_gap_eV": 1.04, "magnetic_order": "ferromagnetic"}, "notes_on_the_results": {"notes": ["With 2% less and more volume (steps of 0.02 in ln V), and the shape and atoms relaxed, in the same magnetic order, the pressure changes by +0.52 and −0.44 GPa, which is a bulk modulus of 24.1 GPa. Each 1% of volume changes a by 0.51% and c by −0.01%.", "The r²SCAN+U gap changes by −1 meV when squeezed and by −1 meV when stretched, so dE/d ln V is −0.02 eV and dE/dP is 0.8 meV per GPa. The two sides differ, so that slope is rough.", "The least direct gap changes by −9 meV when squeezed and by +8 meV when stretched, so its dE/d ln V is 0.43 eV and its dE/dP is −18.0 meV per GPa.", "The integral of the spin density's size, which is 0.27 μB per atom, changes by 0.00% when squeezed and by −0.01% when stretched, so d ln m/d ln V is 0.00. The net moment doesn't change.", "A slope of under 1 eV in the volume is within the method's error, so even its sign is unsure."]}, "run_times": {"this_property": ["r²SCAN+U relaxation in a fixed cell, 5 runs (8 atoms, 432 k-points, spin-polarised): from 6 s (1 step) to 14 s (3 steps) on 16 vCPUs (AMD EPYC), summing to 57 s.", "r²SCAN+U single point with band energies, 3 runs (8 atoms, 432 k-points, bands at 43 k-points, spin-polarised): 5 to 7 s each on 16 vCPUs (AMD EPYC), summing to 18 s.", "Together these used 20 vCPU-minutes."]}}